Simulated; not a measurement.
{"formula": "Bi2NiAlO6", "space_group": "R3", "property": "dielectric response", "method": {"name": "r²SCAN+U (U = 2.4 eV on Ni) finite displacements for the vibrations and the Born charges, by forces and Berry phases, and HSE06 perturbation theory for the electronic permittivity, at 0 K, in its magnetic order and averaged over that order's domains", "program": "dft", "known_error": "In our tests of this method on magnetic insulators in which HSE06 gave a value, most of them with a U, the electronic permittivity was typically 5% from the measured one (12 crystals, whose mean errors reached 10%), and the static one typically 7% (15, many measured at room temperature, whose mean errors reached 21%)."}, "notes": ["Perturbation theory here doesn't take r²SCAN with spin, so the electronic permittivity is HSE06's, on the same structure.", "r²SCAN can greatly overstate the polar distortion of a salt of Pb or Bi, and the frequencies and the static permittivity may then be well off.", "The indices and the reflectance, at normal incidence, hold well below the gap and above the vibrations, and the polarisability is by Clausius and Mossotti's relation. A single permittivity is a mean over directions, and the single index and the reflectance follow from the mean electronic permittivity. The principal indices are listed lowest first, and the birefringence is their spread.", "Tensors have x along a and y in the plane of a and b, and a Born tensor is that of the atom at its site's listed position, with a row for each direction of the field. An element's sites are numbered in the structure's order.", "The listed frequencies are harmonic, at Γ and transverse, with each degenerate set given once. Stability away from Γ wasn't calculated.", "The static permittivity is for a cell that keeps its shape, so it leaves out any part from a piezoelectric strain.", "The values leave out spin–orbit coupling.", "The remaining notes are on the crystal's structure and ground state.", "In our tests on oxides of divalent Mn or Ni, the gap in r²SCAN with a U was mostly too narrow, by up to 1.8 eV.", "r²SCAN+U can choose the wrong magnetic order, or give one to a crystal that really has none."], "caution": "Some of these results are doubtful; see the notes after them.", "values": {"static_permittivity": 30.7, "electronic_permittivity": 7.45, "ionic_permittivity": 23.3, "refractive_index": 2.73, "principal_refractive_indices": [2.468, 2.852, 2.852], "birefringence": 0.384, "reflectance_below_the_gap": 0.215, "electronic_polarisability_Å3_per_formula_unit": 19.2, "static_permittivity_tensor": [[34.9, 0, 0], [0, 34.9, 0], [0, 0, 22.3]], "electronic_permittivity_tensor": [[8.13, 0, 0], [0, 8.13, 0], [0, 0, 6.09]], "born_charges_e": [{"site": "Bi1", "mean": 5.09, "tensor": [[5.17, -1.1, 0], [1.1, 5.17, 0], [0, 0, 4.93]]}, {"site": "Bi2", "mean": 4.65, "tensor": [[4.72, 0.74, 0], [-0.74, 4.72, 0], [0, 0, 4.51]]}, {"site": "Al", "mean": 2.89, "tensor": [[3.19, -1.19, 0], [1.19, 3.19, 0], [0, 0, 2.29]]}, {"site": "Ni", "mean": 2.1, "tensor": [[2.12, 0.47, 0], [-0.47, 2.12, 0], [0, 0, 2.06]]}, {"site": "O1", "mean": -2.52, "tensor": [[-2.84, -0.18, 0.29], [-0.19, -2.48, -0.19], [0.7, -0.08, -2.24]]}, {"site": "O2", "mean": -2.39, "tensor": [[-2.89, 0.52, 0.61], [-0.18, -1.93, 0.34], [0.46, 0.38, -2.36]]}], "infrared_active_frequencies_cm-1": [101, 121, 172, 179, 259, 273, 292, 293, 329, 347, 367, 422, 424, 453, 482, 530, 556, 644], "permittivity_that_each_adds": [7.11, 0.15, 4.79, 2.65, 1.49, 1.81, 0.03, 2.0, 0.05, 0.6, 0.7, 0.64, 0.23, 0.63, 0.02, 0.04, 0.32, 0.01], "other_optical_frequencies_cm-1": [], "highest_polar_longitudinal_frequency_cm-1": 650}, "structure": {"cell": {"a": 5.437, "c": 13.772}, "sites": [["Bi", "3a", 0, 0, 0], ["Bi", "3a", 0, 0, 0.5083], ["Al", "3a", 0, 0, 0.2238], ["Ni", "3a", 0, 0, 0.7253], ["O", "9b", 0.0991, 0.3367, 0.2909], ["O", "9b", 0.0914, 0.7271, 0.797]], "relaxed_in": "r²SCAN+U (U = 2.4 eV on Ni)", "starting_structure": "a guess, made by putting other elements into a known structure and scaling its cell"}, "ground_state": {"method": "r²SCAN+U", "program": "dft", "energy_above_hull_meV_per_atom": 89, "magnetic_order": "antiferromagnetic", "kind_of_order_is_decided_in_this_method": false}, "notes_on_the_results": {"notes": ["Of the 23.3 that the ions add to the mean permittivity, 7.11 comes from the vibration at 101 cm⁻¹ (kinetic energy 87% Bi), 4.79 from that at 172 cm⁻¹ (38% Bi, 35% Ni and 24% O) and 2.65 from that at 179 cm⁻¹ (32% O, 31% Bi, 25% Ni and 11% Al). The polar vibrations' mean frequency, weighted by what each adds and taken over inverse squares, is 150 cm⁻¹.", "The lowest optical vibration's kinetic energy is 87% Bi, and the highest one's 98% O.", "Where the gap without exact exchange is narrow or closed, as it is here, HSE06's electronic permittivity can be far off.", "Whether it has a gap depends on its magnetic state, since it is a metal in at least one other that was tried.", "A comparison in PBEsol, with a U of 6.2 eV on Ni, on the crystal relaxed again, gave no result. In PBEsol+U the gap is only 0.07 eV, under our limit of 0.1 eV, below which the response to a field may not be converged. That relaxation, and any run in PBEsol with phonons or Berry phases, count in this record's times, but not in its values.", "The remaining notes are on the crystal's structure and ground state.", "The magnetic order is undecided, since the states that were compared may fill their orbitals differently."]}, "run_times": {"this_property": ["r²SCAN+U finite-difference Γ-point phonons with their ground state (20 atoms, 196 k-points, spin-polarised): 44 min on 16 vCPUs (Intel Xeon).", "r²SCAN+U single point with Berry-phase polarisation, 61 runs (20 atoms, 196 k-points, spin-polarised): 29 s to 2.6 min each on 16 vCPUs, summing to 68 min.", "HSE06 single point (20 atoms, 32 k-points, spin-polarised): 6.2 min on 16 vCPUs (Intel Xeon).", "HSE06 DFPT permittivity and Born charges with their ground state (20 atoms, 32 k-points, further k-points of its own for the field's response, spin-polarised): 40 min on 32 vCPUs (Intel Xeon).", "PBEsol+U single point, 4 runs (20 atoms, spin-polarised): from 9 s (24 k-points, light settings) to 15 s (48 k-points) on 4 vCPUs (AMD EPYC), summing to 52 s.", "PBEsol+U single point (20 atoms, 432 k-points, spin-polarised): 58 s on 16 vCPUs (Intel Xeon).", "PBEsol+U search for the lowest filling of the orbitals, 2 runs (20 atoms, 12 k-points, spin-polarised, light settings): 7 s each on 4 vCPUs (AMD EPYC).", "PBEsol+U relaxation, 2 runs (20 atoms, spin-polarised): 28 s (96 k-points, 7 steps) and 31 s (196 k-points, 2 steps) on 16 vCPUs (AMD EPYC).", "PBEsol+U single point with band energies, 2 runs (20 atoms, 432 k-points, spin-polarised): 48 s (bands at 74 k-points) and 2.4 min (bands at 437 k-points) on 16 vCPUs (AMD EPYC).", "Together these used 54 vCPU-hours."]}}